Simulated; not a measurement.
{"fragment": "SiH2Cl", "formula": "SiH2Cl", "covered_by": "Cl*, 7 in the cell, or 7.2 a nm²", "face": "CsCl-type RuSi(110)", "about": "Part of a network of reactions for the thermal atomic layer deposition of RuSi on itself. The slab was cut from the crystal at rev-vdW-DF2's lattice (a = 2.931 Å), and is 6.3 Å thick, with its lowest 50% of atoms held and Ru and Si outermost. In rev-vdW-DF2 it had the lowest surface energy of 8 endings of 5 low-index faces that aren't polar, each in its smallest cell, at chemical potentials midway between those of the film's equilibria with its two neighbouring solids. In rev-vdW-DF2's tests of this slab with Cl, CO and an adatom, a finer k-mesh than the energies' moved an energy of adsorption by up to 0.03 eV (1.5%), a wider cell (where the site was the same) by 0.02 eV (1.1%), and more held layers by 0.04 eV (2.2%), where the percentages are of those energies' mean size. The film is taken to be this form of the crystal, though it may grow in another, or be amorphous.", "method": "Plane-wave PAW DFT in our DFT code. rev-vdW-DF2 made the structures and vibrations, from starts that learned potentials proposed, and r²SCAN+rVV10, optB88-vdW and RPBE are single points on those structures. optB88-vdW is close kin to rev-vdW-DF2, so their agreement shows little. RPBE has no dispersion, so it binds large fragments too weakly, to the slab and to each other. A star marks what is adsorbed. Energies are electronic, with no zero-point energy unless they say so. PET-MAD ran with D3 dispersion. The slab is Ru32Si32, with its lowest 32 atoms held, in a cell of 0.97 nm² by 22.5 Å, with a dipole correction. Its k-mesh is 2×2 shifted for structures and 3×3 for energies, which are extrapolated from a Gaussian smearing of 0.2 eV. Each energy had a search for lower electronic states. rev-vdW-DF2's also tested for a magnet, and the other methods have spin only where it found one. In a bond or a structure the slab's atoms are marked (s) and the layer's (l), and z is from the slab's highest atom under the layer alone. Atoms count as bonded within 1.22 times the sum of their covalent radii plus 0.1 Å, and hollows of different stacking aren't told apart. Wavenumbers are with the slab held still, so by the reduced mass the stretch of a bond to one of its atoms is too low, by up to about half where that atom is much the lighter. The layer is held still too, so the stretch of a heavy atom's bond to one of its light atoms can be several times too low. The layer's copies are spectators, and whatever the equation names is added to them. Every structure has that same count, which stay whole on the slab but are arranged anew, and its energy is taken against the layer alone, as its own search arranged it, which needn't be the lowest way. What is added can squeeze the spectators into the rest of a small cell, which can cost more than on a wide face at this coverage. Only a metal atom that is added, bare or in a complex, may bond to spectators, and not if one of its ligands is their like. Any other bond to one counts as another species, and so as another step. Whether such a layer would form, or last at a process's temperature, isn't tested here.", "the_layer_alone_in_rev-vdW-DF2": {"copies_by_their_bonds": {"Cl to 1 Ru and 1 Si": 4, "Cl to 1 Ru": 1, "Cl to 2 Ru and 1 Si": 1, "Cl to 1 Si": 1}}, "known_errors": ["Against 9 binding energies of H, O and small molecules on Ru, Rh and Ir, derived from measurements, the mean absolute error was 0.33 eV (29% of the mean size) in rev-vdW-DF2, 0.49 (43%) in r²SCAN+rVV10, 0.33 (29%) in optB88-vdW and 0.29 (25%) in RPBE. In rev-vdW-DF2, all of them were too strong. RPBE's error is mostly that of NH₃ and two alkanes, which it binds too weakly or not at all. In rev-vdW-DF2, 7 differences between them of over 0.2 eV (0.61 on average) were 25% off, and 100% had the right sign. So rev-vdW-DF2 missed our pass mark (0.2 eV and 25%, with differences under 50% off and 85% right in sign). Trends between faces are barely tested. No measured case had a halogen, a precursor or a large ligand, or was on Mo or a compound.", "That check is of clean faces. Among spectators only two values were checked, water's binding among O on Ru and CO's barrier to burning among O on Rh (with 0.44 of a layer, against the measured 0.5), and the mean absolute error was 0.18 eV (20% of the mean size) in rev-vdW-DF2, 0.33 (37%) in r²SCAN+rVV10, 0.18 (21%) in optB88-vdW and 0.27 (30%) in RPBE. These are too few for a pass.", "A lower arrangement may exist. A fragment that is no step's reactant has seldom had such a start.", "Of 161 random states and tops on covered faces, a search twice as long from another seed found one lower by over 0.1 eV for 29 (18%), by 1.12 eV at most, and only a higher one for 25. It found one for 1 of the 2 that had none.", "In 14 random cases with no spin in the narrower cells, VASP's r²SCAN+rVV10 gave the saddles' heights over their two ends within 0.008 eV of this program's on average (1.0% of their mean size), and 0.04 eV at worst."], "search": "The learned potential PET-MAD relaxed 128 starts, and then 64 changes to the lowest. Some were set aside, as it bonded to a spectator (21 starts); a spectator rose out of contact with the slab (12 starts). Another learned potential relaxed the lowest again. DFT relaxed 5 of the proposed structures.", "reaction": "SiH4(g) + HCl(g) → SiH2Cl* + 1.5 H2(g)", "its_energy_eV": {"covered": {"rev-vdW-DF2": -1.59, "r²SCAN+rVV10": -1.67, "optB88-vdW": -1.64, "RPBE": -0.59, "range": "1.08 eV, 79% of their mean size (0.08 eV without RPBE)", "signs": "agree"}, "clean": {"rev-vdW-DF2": -2.23, "r²SCAN+rVV10": -2.38, "optB88-vdW": -2.14, "RPBE": -1.51}}, "rise_from_the_clean_face_eV": {"rev-vdW-DF2": 0.64, "r²SCAN+rVV10": 0.71, "optB88-vdW": 0.49, "RPBE": 0.92, "range": "0.43 eV, 62% of their mean size (0.22 eV without RPBE)", "signs": "agree"}, "in_rev-vdW-DF2": {"bonded": "Si to 2 Ru and 1 Si; H to 1 Ru", "bonded_on_the_clean_face": "Si to 2 Ru; H to 1 Ru", "bonds_to_the_slab_Å": {"Si1–Ru(s)": [2.42, 2.5], "Si1–Si(s)": [2.65], "H2–Ru(s)": [1.68]}, "own_bonds_Å": {"Si1–H2": 1.75, "Si1–H3": 1.49, "Si1–Cl4": 2.07}, "bader_charge_e": 0.24, "bader_charges_e": {"Si1": 1.91, "H2": -0.36, "H3": -0.61, "Cl4": -0.7}, "work_function_eV": {"the_layer_alone": 5.92, "with_it": 5.76}, "wavenumbers_cm-1": "81 95 160 226 280 495 530 669 798 970 1741 2156", "to_the_nearest_spectators_Å": ["H2–Cl(l) 2.84", "H3–Cl(l) 3.23", "Cl4–Cl(l) 3.37"], "structure_Å": "Si1 0.00 0.00 1.41; H2 -1.43 -0.99 1.20; H3 1.04 -0.92 1.95; Cl4 -0.74 0.87 3.14; Si(s) 1.32 -0.80 -0.73; Ru(s) 0.45 1.42 -0.50; Ru(s) -1.38 -0.87 -0.48; Cl(l) -4.10 -0.80 2.13; Cl(l) 3.50 -2.95 1.42; Cl(l) -3.11 2.45 1.34"}, "run_times": ["a search for a fragment's layers with the learned potential PET-MAD (80 atoms): 1,948 s on 16 vCPUs (AMD EPYC).", "anneals by molecular dynamics, and relaxations with a learned potential, and not DFT (71 atoms): 162 s on one shared H100.", "relaxations with a learned potential, and not DFT, 2 runs (71 to 75 atoms): 2 s each on one shared H100.", "rev-vdW-DF2 relaxation of a slab in our DFT code, 10 runs (71 to 75 atoms): 51 to 258 s each on 16 vCPUs (AMD EPYC, Intel Xeon).", "rev-vdW-DF2 single point on a slab in our DFT code, with a search for lower electronic states, 3 runs (71 to 75 atoms): 15 to 210 s each on 16 vCPUs (AMD EPYC).", "a search for a fragment's poses with the learned potential PET-MAD (68 atoms): 106 s on 16 vCPUs (AMD EPYC).", "a search for a fragment's poses among spectators with the learned potential PET-MAD (75 atoms): 524 s on 16 vCPUs (Intel Xeon).", "r²SCAN+rVV10 single point on a slab in our DFT code, with a search for lower electronic states, 2 runs (71 to 75 atoms): 94 to 106 s each on 16 vCPUs (AMD EPYC).", "optB88-vdW single point on a slab in our DFT code, with a search for lower electronic states, 2 runs (71 to 75 atoms): 42 s each on 16 vCPUs (AMD EPYC, Intel Xeon).", "RPBE single point on a slab in our DFT code, with a search for lower electronic states, 2 runs (71 to 75 atoms): 32 to 40 s each on 16 vCPUs (AMD EPYC, Intel Xeon).", "rev-vdW-DF2 force constants of an adsorbate by finite differences in our DFT code (75 atoms): 335 s on 16 vCPUs (Intel Xeon)."]}